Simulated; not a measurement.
{"material": "Si/Ge on Ge(110)", "family": "junctions of silicon, germanium and tin", "design": {"substrate": "Ge", "face": "110", "first": "Si", "second": "Ge"}, "junction": "Si/Ge on Ge(110)", "substrate": "Ge", "face": "110", "method": "VASP. Each layer is strained to the substrate's lattice and relaxed in r²SCAN+rVV10. Its band edges are HSE06's, plus the shift that spin–orbit coupling gives the valence edge in r²SCAN. A superlattice of the two, relaxed in r²SCAN, lines them up. An alloy's conduction edge is the centre of its lowest unfolded valley.", "check_against_measurements": {"summary": "Against 19 measured junctions on (001), the barrier for holes missed by 0.10 eV on average, which passed narrowly. Most were measured by only one laboratory each, 17 have pure silicon as one side, and only three differ in tin, by up to 10%. The four barriers for electrons all join silicon to alloys with at most 35% germanium, so those in germanium-rich or tin alloys are unchecked, as are junctions of germanium with its tin alloys, the (110) face and the gaps.", "properties": {"barrier for holes": {"bar": "met", "least_change_taken_as_resolved": "0.2 eV"}, "barrier for electrons": {"bar": "missed, with only four measured junctions against the six needed, though those were 0.05 eV off on average", "least_change_taken_as_resolved": "0.2 eV"}}}, "limits": "The atoms are at rest and the interfaces abrupt. Each layer is taken as coherent and uniform, whether or not it could be grown so. This method's gaps are mostly too small, by up to about 0.3 eV in cubic III–V compounds, 0.5 in cubic II–VI ones and 0.9 in ZnO, so it can close a narrow gap that is really open.", "definition": "A barrier is the step in energy that a carrier meets in passing from the first layer into the second, as the mean of the superlattice's two interfaces. For electrons it is the second layer's conduction edge less the first's, and for holes the first layer's valence edge less the second's.", "barriers_eV": {"HSE06": {"electrons": 0.447, "holes": -0.481}, "HSE06 with spin–orbit coupling": {"electrons": 0.447, "holes": -0.576}}, "alignment_as_calculated": "of type II, with electrons in the first layer and holes in the second, whose edges lie 0.27 eV apart", "first_layer": {"material": "Si", "cell": "four atoms", "unstrained_a_by_Vegards_law_A": 5.432, "mean_strain_in_plane_percent": 4.01, "strain_along_growth_axis_percent": -1.6, "mean_tensile_stress_in_plane_GPa": 8.1, "mean_bond_lengths_A": {"Si–Si": 2.403}, "band_gap_eV": {"HSE06": 0.846, "HSE06 with spin–orbit coupling": 0.845}, "HSE06_valleys_above_conduction_edge_eV": {"X": [0.17, 0.17, 0.0], "Δ": [0.0, 0.0, 0.06], "L": [0.55, 0.55, 1.02, 1.02], "Γ": [1.68]}, "r2SCAN_splitting_of_top_two_valence_bands_eV": 0.452, "structure_before_relaxing": {"cell_A": [[3.995, 0.0, 0.0], [0.0, 5.65, 0.0], [0.0, 0.0, 3.751]], "symbols": ["Si", "Si", "Si", "Si"], "positions_A": [[0.0, 0.0, 0.938], [0.0, 1.412, 2.814], [1.998, 2.825, 2.814], [1.998, 4.238, 0.938]]}, "structure_after_relaxing": {"cell_A": [[3.995, 0.0, 0.0], [0.0, 5.65, 0.0], [0.0, 0.0, 3.78]], "symbols": ["Si", "Si", "Si", "Si"], "positions_A": [[0.0, -0.016, 0.945], [-0.0, 1.428, 2.835], [1.998, 2.809, 2.835], [1.998, 4.253, 0.945]]}}, "second_layer": {"material": "Ge", "cell": "four atoms", "unstrained_a_by_Vegards_law_A": 5.65, "mean_strain_in_plane_percent": 0.0, "strain_along_growth_axis_percent": -0.0, "mean_tensile_stress_in_plane_GPa": -0.1, "mean_bond_lengths_A": {"Ge–Ge": 2.447}, "band_gap_eV": {"HSE06": 0.812, "HSE06 with spin–orbit coupling": 0.716}, "HSE06_valleys_above_conduction_edge_eV": {"L": [-0.0, -0.0, 0.0, 0.0], "Γ": [0.09], "Δ": [0.24, 0.24, 0.24], "X": [0.44, 0.44, 0.44]}, "r2SCAN_splitting_of_top_two_valence_bands_eV": 0.0, "structure_before_relaxing": {"cell_A": [[3.995, 0.0, 0.0], [0.0, 5.65, 0.0], [0.0, 0.0, 3.995]], "symbols": ["Ge", "Ge", "Ge", "Ge"], "positions_A": [[0.0, 0.0, 0.999], [0.0, 1.412, 2.996], [1.998, 2.825, 2.996], [1.998, 4.238, 0.999]]}, "structure_after_relaxing": {"cell_A": [[3.995, 0.0, 0.0], [0.0, 5.65, 0.0], [0.0, 0.0, 3.995]], "symbols": ["Ge", "Ge", "Ge", "Ge"], "positions_A": [[0.0, 0.0, 0.999], [0.0, 1.412, 2.996], [1.998, 2.825, 2.996], [1.998, 4.238, 0.999]]}}, "superlattice_before_relaxing": {"cell_A": [[3.995, 0.0, 0.0], [0.0, 5.65, 0.0], [0.0, 0.0, 31.099]], "symbols": ["Si", "Si", "Si", "Si", "Si", "Si", "Si", "Si", "Si", "Si", "Si", "Si", "Si", "Si", "Si", "Si", "Ge", "Ge", "Ge", "Ge", "Ge", "Ge", "Ge", "Ge", "Ge", "Ge", "Ge", "Ge", "Ge", "Ge", "Ge", "Ge"], "positions_A": [[3.995, 5.634, 0.945], [3.995, 1.428, 2.835], [1.998, 2.809, 2.835], [1.998, 4.253, 0.945], [3.995, 5.634, 4.724], [3.995, 1.428, 6.614], [1.998, 2.809, 6.614], [1.998, 4.253, 4.724], [3.995, 5.634, 8.504], [3.995, 1.428, 10.394], [1.998, 2.809, 10.394], [1.998, 4.253, 8.504], [3.995, 5.634, 12.284], [3.995, 1.428, 14.173], [1.998, 2.809, 14.173], [1.998, 4.253, 12.284], [3.995, 0.0, 16.117], [3.995, 1.412, 18.115], [1.998, 2.825, 18.115], [1.998, 4.238, 16.117], [3.995, 0.0, 20.112], [3.995, 1.412, 22.11], [1.998, 2.825, 22.11], [1.998, 4.238, 20.112], [3.995, 0.0, 24.107], [3.995, 1.412, 26.105], [1.998, 2.825, 26.105], [1.998, 4.238, 24.107], [3.995, 0.0, 28.102], [3.995, 1.412, 30.1], [1.998, 2.825, 30.1], [1.998, 4.238, 28.102]]}, "superlattice_after_relaxing": {"cell_A": [[3.995, 0.0, 0.0], [0.0, 5.65, 0.0], [0.0, 0.0, 31.099]], "symbols": ["Si", "Si", "Si", "Si", "Si", "Si", "Si", "Si", "Si", "Si", "Si", "Si", "Si", "Si", "Si", "Si", "Ge", "Ge", "Ge", "Ge", "Ge", "Ge", "Ge", "Ge", "Ge", "Ge", "Ge", "Ge", "Ge", "Ge", "Ge", "Ge"], "positions_A": [[3.995, 5.618, 0.98], [3.995, 1.433, 2.845], [1.998, 2.805, 2.845], [1.998, 4.269, 0.98], [3.995, 5.633, 4.728], [3.995, 1.429, 6.615], [1.998, 2.809, 6.615], [1.998, 4.254, 4.728], [3.995, 5.634, 8.503], [3.995, 1.429, 10.39], [1.998, 2.808, 10.39], [1.998, 4.254, 8.503], [3.995, 5.63, 12.273], [3.995, 1.444, 14.138], [1.998, 2.793, 14.138], [1.998, 4.258, 12.273], [3.995, 0.015, 16.079], [3.995, 1.408, 18.099], [1.998, 2.83, 18.099], [1.998, 4.222, 16.079], [3.995, 0.002, 20.105], [3.995, 1.411, 22.107], [1.998, 2.827, 22.107], [1.998, 4.235, 20.105], [3.995, 0.002, 24.11], [3.995, 1.41, 26.112], [1.998, 2.827, 26.112], [1.998, 4.236, 24.11], [3.995, 0.005, 28.118], [3.995, 1.397, 30.138], [1.998, 2.84, 30.138], [1.998, 4.232, 28.118]]}, "run_times": ["r²SCAN+rVV10 relaxation of a strained layer in VASP, 2 runs (4 atoms): 65 to 96 s each on 16 vCPUs (AMD EPYC, Intel Xeon).", "r²SCAN and HSE06 levels of a strained layer in VASP, 2 runs (4 atoms): 27 to 246 s each on 16 vCPUs (Intel Xeon).", "r²SCAN levels of a strained layer, without and with spin–orbit coupling, in VASP, 2 runs (4 atoms): 29 to 62 s each on 16 vCPUs (AMD EPYC, Intel Xeon).", "r²SCAN relaxation of the superlattice in VASP (32 atoms): 457 s on 16 vCPUs (AMD EPYC)."]}